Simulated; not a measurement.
{"formula": "CaLa2Cu2O6", "space_group": "I4/mmm", "property": "pair of antisites", "of": {"defect": "Ca and La on each other's sites", "charge": 0}, "method": {"name": "r²SCAN supercell, relaxed in a fixed cell", "program": "dft", "known_error": "It wasn't checked against measurement; in our tests larger cells changed it by up to 0.52 eV, and may change it by more where the two atoms aren't neighbours or leave their sites."}, "notes": ["Two nearby atoms of unlike elements, from among Ca, Cu and La, were exchanged in an antiferromagnetic supercell of 88 atoms that repeats every 10.8 Å, and all atoms were relaxed in the fixed cell.", "Only the neutral defect was calculated, though in a crystal with a gap a charged one may cost less.", "The remaining notes are on the crystal's structure and ground state.", "r²SCAN can choose the wrong magnetic order, or give one to a crystal that really has none."], "caution": "Some of these results are doubtful; see the notes after them.", "structure": {"cell": {"a": 3.81, "c": 19.348}, "sites": [["Ca", "2a", 0, 0, 0], ["La", "4e", 0, 0, 0.1748], ["Cu", "4e", 0, 0, 0.4195], ["O", "4e", 0, 0, 0.2952], ["O", "8g", 0, 0.5, 0.0819]], "relaxed_in": "r²SCAN", "starting_structure": "a calculated one from the Open Quantum Materials Database"}, "values": {"energy_to_exchange_two_nearby_atoms_eV": 0.61}, "ground_state": {"method": "r²SCAN", "program": "dft", "energy_above_hull_meV_per_atom": 9, "magnetic_order": "antiferromagnetic"}, "notes_on_the_results": {"notes": ["Those differ slightly, which adds to the error of any difference between the runs, and can by itself fail a check.", "The cheapest pair that stays exchanged is Ca–La (3.38 Å), whose exchange takes 0.61 eV.", "The mean distance to the atoms that were nearest to each site goes from 2.48 to 2.50 Å with La on Ca's site (8 O) and from 2.33 to 2.27 Å with Ca on La's site (1 O).", "The crystal's gap in r²SCAN is 0.65 eV, and the swap leaves no level deep in it, and no free electrons or holes.", "A learned potential (PET-OMat) gave DFT its first guesses. It finds the crystal itself ready to distort, which may be its own error, so it didn't look for other minima, and one may be lower. Also relaxed: Cu–La (4.73 Å), 4.95 eV higher. Cu–La (3.25 Å) doesn't count, since on relaxing one of the two atoms goes back to its own site. A further pair was relaxed only with that potential, which puts Ca–Cu (3.11 Å) higher, though it can misrank them.", "The remaining notes are on the crystal's structure and ground state.", "Without a U, the gap in r²SCAN of a compound with moments on an open d shell can be several times too narrow."]}, "run_times": {"this_property": ["The learned potential PET-OMat, relaxations of a supercell with an antisite pair, 2 runs (88 atoms): 79 s (1 defect position) and 1.7 min (3 defect positions) on 16 vCPUs (AMD EPYC).", "r²SCAN relaxation in a fixed cell, 4 runs (88 atoms, 15 k-points, spin-polarised): from 94 s (5 steps) to 3.7 min (6 steps) on 16 vCPUs, summing to 11 min.", "r²SCAN relaxation in a fixed cell (88 atoms, 15 k-points, spin-polarised, 24 steps): 2.1 h on 16 vCPUs (Intel Xeon).", "r²SCAN single point, 13 runs (spin-polarised): from 14 s (22 atoms, 192 k-points) to 4.4 min (88 atoms, 48 k-points) on 16 vCPUs, summing to 30 min.", "r²SCAN single point (22 atoms, 60 k-points, spin-polarised): 21 s on 4 vCPUs (AMD EPYC).", "Together these used 46 vCPU-hours.", "Its runs, timed or not, include those on the perfect crystal."]}}